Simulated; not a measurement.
{"material": "amorphous Hf₇₃Sr₂₂Al₅ oxide", "family": "amorphous high-κ oxides", "design": {"base": "Hf", "second": "Sr", "second_percent": 22, "third": "Al", "third_percent": 5, "fourth": null, "fourth_percent": 0, "nitrogen": 0}, "nominal_atomic_percent": {"Al": 1.81, "Hf": 26.5, "O": 63.7, "Sr": 7.99}, "method": "One cell of this glass, which learned potentials quenched from the melt and DFT then relaxed. One cell's values scatter about the glass's. Springs kept the hot anions from pairing. So fast a quench leaves more disorder than a real glass has, and the composition may really crystallise or unmix. VASP then calculated the cells in r²SCAN+rVV10 at one k-point, without spin. A cell counts as relaxed if no force is over 0.15 eV/Å. A learned potential proposes how the ions follow a strain or a field, and directions in which it slides are pinned. That can leave one cell's modulus a fifth too high. The moduli are Voigt's averages, an upper bound. Neighbours are counted within 1.32 times the cation's usual distance to its three nearest anions, and their means are over the cations. The mean bond length averages each kind of bond's median. The formation energy is from the elements' crystals and molecules, whose runs had their own cutoff and k-meshes, with no correction. The electrons' responses are plain r²SCAN's. The spectrum is of independent electrons on a finer mesh, with the empty bands raised by HSE06's shift. Tauc's line is fitted where α is 30,000 to 200,000 per cm, and no gap is given where it ends well below the cells' lowest transitions. The index is at 633 nm, from ε∞ in a finite field, with that spectrum's dispersion.", "check_against_measurements": {"summary": "Against measurements on dense films and bulk glasses of oxides and oxynitrides, this method's mean error, and its root-mean-square error in a change, were: density 1% low and 5% (45 cases); Young's modulus 18% low and 21% (29 cases); index 1% high and 3% (34 cases); dielectric constant κ 3% low and 37% (76 cases); Tauc gap 13% low and 23% (31 cases, and 1 with no value). Over amorphous materials of all sorts, they were 1% high and 2% for 50 bond lengths, and 1% high and 13% for 53 coordination numbers. No formation energy or thermal conductivity was compared.", "properties": {"density": {"bar": "met", "least_change_taken_as_resolved": "12%"}, "Young's modulus": {"bar": "missed, with an error in a change of 21% (23% among films), against a bar of 11% and 64% for predicting no change", "least_change_taken_as_resolved": "26%"}, "refractive index": {"bar": "missed, with an error in a change of 4.1% among films, against a bar of 3.5% and 19% for predicting no change", "least_change_taken_as_resolved": "7%"}, "dielectric constant κ": {"bar": "missed, with an error in a change of 37% (45% among films), against a bar of 15% and 90% for predicting no change", "least_change_taken_as_resolved": "57%"}, "Tauc gap": {"bar": "missed, with an error in a change of 23%, against a bar of 9% and 39% for predicting no change", "least_change_taken_as_resolved": "26%"}, "mean bond length": {"bar": "missed, with an error in a change of 2.7% among films, against a bar of 2% and 22% for predicting no change", "least_change_taken_as_resolved": "4%"}, "mean coordination number": {"bar": "missed, with an error in a change of 13% (15% among films), against a bar of 10% and 69% for predicting no change", "least_change_taken_as_resolved": "17%"}}}, "atoms_in_the_cell": {"Al": 2, "Hf": 26, "O": 63, "Sr": 8}, "density_g_per_cm3": 7.687, "youngs_modulus_gpa": 110.271, "mean_coordination": 6.083, "mean_bond_length_angstrom": 2.199, "formation_energy_ev_per_atom": -3.634, "bulk_modulus_gpa": 96.37, "shear_modulus_gpa": 42.111, "failures": [], "structure_from_the_learned_potential": {"cubic_cell_side_angstrom": 11.15, "positions_angstrom": {"Al": [[7.025, 4.636, 10.755], [10.418, 8.663, 0.979]], "Hf": [[6.558, 10.41, 0.104], [0.344, 0.809, 0.872], [5.434, 3.998, 3.661], [4.318, 10.531, 5.392], [7.434, 1.837, 1.682], [5.394, 9.115, 2.779], [9.911, 9.426, 9.311], [8.634, 4.864, 4.925], [1.735, 7.825, 6.772], [0.136, 4.336, 7.012], [9.62, 4.389, 1.474], [3.19, 6.975, 3.828], [4.063, 9.131, 8.425], [1.015, 3.767, 10.317], [1.652, 4.288, 2.52], [3.919, 5.941, 9.141], [3.162, 4.942, 6.038], [7.377, 6.911, 2.08], [7.066, 10.406, 7.977], [10.907, 7.259, 3.53], [4.122, 5.525, 1.124], [10.4, 1.911, 4.077], [2.543, 1.931, 5.198], [9.448, 7.544, 6.646], [10.364, 10.596, 6.315], [9.273, 6.119, 9.626]], "O": [[1.397, 7.843, 4.553], [10.47, 0.011, 8.254], [5.931, 10.493, 4.184], [11.069, 8.726, 7.51], [5.508, 9.673, 6.867], [1.855, 3.281, 6.592], [7.205, 1.14, 7.78], [9.014, 2.841, 2.899], [9.285, 0.665, 5.191], [4.104, 3.245, 5.129], [11.042, 5.437, 2.52], [8.055, 3.315, 0.395], [6.844, 7.922, 3.721], [4.55, 7.351, 2.223], [4.608, 4.906, 7.451], [3.791, 0.99, 6.586], [5.676, 10.065, 9.453], [1.178, 2.617, 3.76], [9.317, 7.999, 2.236], [2.849, 9.589, 6.704], [8.135, 5.906, 0.348], [2.898, 10.174, 9.589], [3.763, 3.816, 2.498], [0.804, 0.582, 5.632], [10.283, 6.257, 5.188], [3.425, 7.045, 5.967], [10.522, 4.946, 10.805], [6.217, 1.272, 0.17], [6.927, 3.875, 5.09], [8.549, 5.467, 3.029], [2.62, 7.588, 8.534], [8.689, 7.843, 8.633], [10.211, 8.918, 4.965], [10.043, 3.522, 5.571], [6.802, 8.599, 1.113], [5.169, 7.43, 8.568], [5.281, 4.832, 10.562], [3.743, 9.021, 4.014], [6.058, 5.213, 2.018], [3.582, 6.815, 10.896], [7.936, 11.097, 1.594], [1.435, 5.833, 6.821], [0.655, 8.487, 2.014], [10.183, 5.918, 7.84], [7.967, 6.293, 6.144], [0.028, 3.0, 1.29], [2.082, 5.156, 4.325], [1.97, 0.058, 1.427], [2.276, 4.657, 9.12], [7.908, 4.647, 9.22], [10.612, 10.249, 0.055], [4.822, 10.263, 1.232], [10.657, 0.463, 2.736], [4.688, 5.706, 4.478], [2.397, 6.199, 2.13], [1.106, 1.735, 10.382], [3.326, 0.556, 3.989], [5.971, 2.191, 2.861], [8.536, 9.567, 6.81], [10.916, 3.282, 8.601], [10.288, 7.816, 10.594], [2.394, 4.176, 0.58], [8.213, 10.396, 9.76]], "Sr": [[1.435, 10.204, 3.606], [2.671, 8.907, 0.446], [5.817, 7.108, 6.239], [5.693, 2.799, 6.986], [3.986, 1.429, 1.506], [8.354, 10.005, 3.738], [8.887, 2.13, 9.177], [1.837, 0.701, 8.308]]}}, "structure_relaxed_by_dft": {"cubic_cell_side_angstrom": 11.142, "positions_angstrom": {"Al": [[7.013, 4.627, 10.754], [10.405, 8.655, 0.981]], "Hf": [[6.558, 10.418, 0.1], [0.328, 0.81, 0.874], [5.432, 3.981, 3.666], [4.312, 10.525, 5.376], [7.44, 1.849, 1.703], [5.399, 9.113, 2.769], [9.9, 9.412, 9.299], [8.643, 4.839, 4.901], [1.732, 7.825, 6.752], [0.144, 4.348, 7.005], [9.614, 4.394, 1.473], [3.212, 6.972, 3.825], [4.054, 9.142, 8.403], [1.007, 3.768, 10.309], [1.647, 4.296, 2.518], [3.914, 5.956, 9.137], [3.165, 4.943, 6.032], [7.338, 6.896, 2.086], [7.051, 10.397, 7.977], [10.897, 7.251, 3.535], [4.122, 5.507, 1.121], [10.404, 1.894, 4.116], [2.537, 1.935, 5.189], [9.442, 7.513, 6.648], [10.347, 10.568, 6.309], [9.257, 6.116, 9.633]], "O": [[1.401, 7.837, 4.556], [10.466, 0.008, 8.246], [5.933, 10.487, 4.167], [11.063, 8.714, 7.497], [5.502, 9.673, 6.852], [1.848, 3.279, 6.578], [7.208, 1.14, 7.779], [9.018, 2.852, 2.926], [9.256, 0.64, 5.187], [4.101, 3.24, 5.126], [11.034, 5.428, 2.528], [8.05, 3.323, 0.413], [6.844, 7.914, 3.734], [4.612, 7.306, 2.229], [4.611, 4.919, 7.447], [3.783, 0.989, 6.579], [5.656, 10.071, 9.447], [1.18, 2.625, 3.748], [9.307, 7.98, 2.236], [2.84, 9.59, 6.668], [8.107, 5.917, 0.341], [2.874, 10.185, 9.567], [3.757, 3.819, 2.503], [0.768, 0.61, 5.6], [10.296, 6.219, 5.195], [3.431, 7.048, 5.953], [10.516, 4.955, 10.8], [6.216, 1.286, 0.182], [6.924, 3.876, 5.086], [8.544, 5.483, 3.022], [2.626, 7.592, 8.521], [8.681, 7.827, 8.626], [10.195, 8.893, 4.958], [10.047, 3.502, 5.576], [6.82, 8.624, 1.132], [5.17, 7.443, 8.56], [5.268, 4.827, 10.55], [3.74, 9.017, 3.988], [6.066, 5.166, 2.013], [3.589, 6.82, 10.898], [7.96, 11.109, 1.574], [1.447, 5.839, 6.813], [0.648, 8.479, 2.023], [10.181, 5.911, 7.848], [7.973, 6.272, 6.12], [0.008, 2.993, 1.263], [2.088, 5.16, 4.318], [1.955, 0.058, 1.436], [2.267, 4.657, 9.104], [7.9, 4.627, 9.22], [10.615, 10.232, 0.048], [4.813, 10.253, 1.213], [10.645, 0.46, 2.743], [4.694, 5.693, 4.484], [2.405, 6.212, 2.126], [1.113, 1.734, 10.383], [3.316, 0.553, 3.98], [5.962, 2.171, 2.883], [8.54, 9.553, 6.84], [10.917, 3.278, 8.593], [10.262, 7.803, 10.593], [2.388, 4.184, 0.584], [8.199, 10.383, 9.756]], "Sr": [[1.428, 10.189, 3.605], [2.644, 8.901, 0.435], [5.827, 7.088, 6.244], [5.695, 2.801, 6.989], [3.979, 1.423, 1.513], [8.36, 9.991, 3.702], [8.891, 2.128, 9.182], [1.808, 0.738, 8.296]]}}, "run_times": ["melt and quench on the learned potential PET-MAD-S 1.6 (with VASP's single points, to correct its pressure), 6 runs (99 to 102 atoms): 6,106 to 14,459 s each on 4 vCPUs (AMD EPYC).", "r²SCAN+rVV10 relaxation in VASP, 6 runs (99 to 102 atoms): 452 to 4,365 s each on 16 vCPUs (AMD EPYC, Intel Xeon).", "r²SCAN response to a field in VASP, 4 runs (99 to 102 atoms): 1,692 to 2,091 s each on 16 vCPUs (AMD EPYC).", "r²SCAN+rVV10 force constants in VASP, 4 runs (99 to 102 atoms): 936 to 2,109 s each on 16 vCPUs (AMD EPYC, Intel Xeon).", "r²SCAN+rVV10 elastic constants in VASP, 5 runs (99 to 102 atoms): 1,447 to 2,730 s each on 16 vCPUs (AMD EPYC).", "HSE06 levels in VASP, 4 runs (99 to 102 atoms): 351 to 471 s each on 16 vCPUs (AMD EPYC).", "r²SCAN optical spectrum in VASP, 4 runs (99 to 102 atoms): 690 to 876 s each on 16 vCPUs (AMD EPYC).", "r²SCAN+rVV10 elastic constants in VASP, with no result: 2,221 s on 16 vCPUs (AMD EPYC)."]}